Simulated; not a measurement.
{"formula": "ScBi2", "space_group": "I4/mmm", "property": "orbital make-up of the electronic states", "method": {"name": "r²SCAN+rVV10, with Löwdin's projections of the states", "program": "our DFT code", "known_error": "In our tests on 61 crystals, our DFT code and VASP agreed within 0.05 eV on a centre and 1 point on a share nine times in ten, but another choice of orbitals often changes a share by 10 to 60% of itself, and typically moves a centre by 0.1 eV, or by 0.3 for an early metal's d and 0.7 for a metal's p."}, "notes": ["Our DFT code projects the states on free atoms' orbitals, made orthogonal by Löwdin's method, and our own script averages over energy, so counts and shares are approximate.", "A shell's centre is the mean energy of the middle 80% of its filled states, over all its element's atoms, and its marks are the means around their 10% and 90% points. Its count includes its share of the bonds, so a formally empty shell has one too.", "Energies are from the Fermi level, and states are counted down to −17 eV. A shell may have gaps between its marks, so its centre is a mean and needn't be a level. Weight in a distant band can pull a mark far out, and the centre too.", "Densities of states are of both spins, and are converged to about 5%, except beside narrow peaks and in dips. Those at the Fermi level are averaged over about 0.1 eV, so beside a steep edge they take in its tail.", "The rest of the states lies in shells that aren't named, such as most elements' outer s, or in no orbital, as between the atoms. Most metals' empty p shells aren't projected on, so their neighbours' counts and shares take in part of that weight.", "The d shell of Sc is wide enough to take in part of the neighbours' states, so its weight in the filled states and at the Fermi level can be too high.", "These states are calculated without spin–orbit coupling, which would split Bi 6p."], "values": {"filled_shells": {"Sc 3d": {"electrons_per_atom": 1.8, "centre_eV": -1.67, "lower_mark_eV": -6.4, "upper_mark_eV": -0.4}, "Bi 6s": {"electrons_per_atom": 1.8, "centre_eV": -10.82, "lower_mark_eV": -12.2, "upper_mark_eV": -6.5}, "Bi 6p": {"electrons_per_atom": 3.4, "centre_eV": -2.58, "lower_mark_eV": -5.5, "upper_mark_eV": -0.7}}, "states_at_the_fermi_level_per_eV_per_atom": 0.38, "mean_states_per_eV_per_atom_in_ranges_from_the_fermi_level": {"−1.5 to 0 eV": 0.67, "−0.3 to 0 eV": 0.35, "0 to 0.3 eV": 0.42, "0 to 1.5 eV": 0.71}, "shares_at_the_fermi_level_percent": {"Sc 3d": 49, "Bi 6p": 46, "Bi 6s": 2, "the rest": 3}, "states_at_the_fermi_level_per_eV_per_atom_of_its_element": {"Sc 3d": 0.55, "Bi 6s": 0.014, "Bi 6p": 0.26}}, "structure": {"cell": {"a": 3.882, "c": 11.04}, "sites": [["Sc", "2a", 0, 0, 0], ["Bi", "4e", 0, 0, 0.3608]], "relaxed_in": "r²SCAN+rVV10", "starting_structure": "a calculated one from the Alexandria database"}, "ground_state": {"method": "r²SCAN+rVV10", "program": "our DFT code", "energy_above_hull_meV_per_atom": 134, "magnetic_order": "none"}, "notes_on_the_results": {"notes": ["Within 1.5 eV of the Fermi level the density of states, per eV and atom and averaged over about 0.1 eV, is highest (1.11) at the upper end of that range. Within 1.5 eV of the Fermi level it is lowest (0.35) at −0.15 eV."]}, "run_times": {"this_property": ["Our DFT code, r²SCAN+rVV10 single point with density of states (3 atoms, 10×10×10 k-mesh, 18×18×18 k-mesh for the density of states): 23 s on 4 vCPUs (Intel Xeon)."]}}